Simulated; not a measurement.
{"formula": "BaSe2", "space_group": "C2/c", "property": "Raman spectrum", "method": {"name": "harmonic modes at Γ, from force constants by displacements in r²SCAN+rVV10, and Born charges and Raman tensors by perturbation theory in r²SCAN, with Placzek's formula for a powder's areas at 532 nm and 300 K, off resonance", "program": "The DFT code, with our own scripts for the modes, their symmetries and their areas", "known_error": "In our tests on 40 insulators, half of 110 measured Raman lines were met within 1.4%, and nine in ten within 7%; the line of largest area was the one that is measured strongest in 8 of 10 crystals (whose spectra we took from memory), and no efficiency was set against a measured one."}, "notes": ["Strongest means of largest area. Widths aren't calculated, and a narrow line may stand taller.", "Only a few kinds of bond are examined in naming a mode's motion, so it may also stretch others."], "caution": "Some of these results are doubtful; see the notes after them.", "structure": {"cell": {"a": 9.775, "b": 4.915, "c": 9.314, "beta": 117.87}, "sites": [["Ba", "4e", 0, 0.1279, 0.25], ["Se", "8f", 0.1567, 0.3711, 0.0271]], "relaxed_in": "r²SCAN+rVV10", "starting_structure": "a measured one from the Crystallography Open Database"}, "values": {"lines_allowed_by_symmetry": 9, "strongest_line_cm-1": 235, "strongest_line_percent_of_area": 66, "strongest_line_efficiency_1e-9_per_cm_per_sr": 110000, "total_efficiency_1e-9_per_cm_per_sr": 170000, "lines": [{"frequency_cm-1": 62, "symmetry": "Bg", "area_percent_of_strongest": 1, "kinetic_energy_and_motion": "Ba 70%, Se 30%"}, {"frequency_cm-1": 79, "symmetry": "Ag", "area_percent_of_strongest": "<1", "kinetic_energy_and_motion": "Ba 99%"}, {"frequency_cm-1": 105, "symmetry": "Ag", "area_percent_of_strongest": 2, "kinetic_energy_and_motion": "Se 100%; turns Se₂ groups"}, {"frequency_cm-1": 107, "symmetry": "Bg", "area_percent_of_strongest": 2, "kinetic_energy_and_motion": "Se 88%; turns Se₂ groups"}, {"frequency_cm-1": 123, "symmetry": "Bg", "area_percent_of_strongest": "<1", "kinetic_energy_and_motion": "Se 68%, Ba 32%; turns Se₂ groups"}, {"frequency_cm-1": 124, "symmetry": "Ag", "area_percent_of_strongest": 5, "kinetic_energy_and_motion": "Se 99%; turns Se₂ groups"}, {"frequency_cm-1": 128, "symmetry": "Bg", "area_percent_of_strongest": "<1", "kinetic_energy_and_motion": "Ba 85%"}, {"frequency_cm-1": 234, "symmetry": "Bg", "area_percent_of_strongest": 40, "kinetic_energy_and_motion": "Se 99%; stretches Se–Se"}, {"frequency_cm-1": 235, "symmetry": "Ag", "area_percent_of_strongest": 100, "kinetic_energy_and_motion": "Se 100%; stretches Se–Se"}], "optical_modes_by_where_symmetry_allows_them": {"Raman": "4Ag + 5Bg", "infrared": "3Au + 3Bu"}, "mean_electronic_permittivity": 6.6}, "ground_state": {"method": "r²SCAN+rVV10", "program": "dft", "energy_above_hull_meV_per_atom": 11, "magnetic_order": "none"}, "notes_on_the_results": {"notes": ["A spectrum might not resolve the strongest and the line at 233.8 cm⁻¹. As one line, they would have an efficiency of 157485 × 10⁻⁹ per cm and steradian, but only vibrations that symmetry makes equal count as one line here.", "In the vibration at 235 cm⁻¹, with the largest move of an atom taken as 0.1 Å, the first-order changes of length include +0.20 Å for Se–Se (2.42 Å long) and −0.06 to +0.04 Å for Ba–Se (3.26 to 3.37 Å long, and changing most at 3.33).", "With a least direct gap of only 1.10 eV in r²SCAN+rVV10, the Raman strengths are rough, and in our test a gap of 1.2 eV gave ZnO the wrong strongest line. They grow fast as a gap narrows, so any error in the gap shows in them, and a laser of 2.33 eV that is near the real gap, or above it, gives other strengths, by resonance.", "A separate calculation of its harmonic spectrum, by frozen waves, found no imaginary mode at its own wavevectors.", "The remaining notes are on the crystal's structure and ground state.", "At its size, the gap in r²SCAN+rVV10 is typically 20 to 40% too narrow, by our tests, and can be under half the real one."]}, "run_times": {"this_property": ["r²SCAN+rVV10 finite-difference Γ-point phonons with their ground state (6 atoms, 120 k-points): 24 s on 16 vCPUs (AMD EPYC).", "r²SCAN DFPT permittivity and Born charges with their ground state (6 atoms, 120 k-points, 800-point k-mesh for the density and further k-points of its own for the field's response): 1.8 min on 16 vCPUs (AMD EPYC).", "r²SCAN DFPT Raman tensors and χ⁽²⁾ with their ground state (6 atoms, 75 k-points, 726-point k-mesh for the density and further k-points of its own for the field's response): 8.6 min on 16 vCPUs (AMD EPYC).", "Together these used 2.9 vCPU-hours."]}}